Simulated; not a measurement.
{"formula": "PbHgHF6", "space_group": "P1", "property": "relaxed structure and formation energy", "method": {"name": "r²SCAN", "program": "dft", "known_error": "On oxides and halides in our tests, it missed measured formation enthalpies by 0.07 eV per atom and volumes by 1% on average. Its competing phases and elements may have used any of our builds. Put on one zero, their energies agreed within 0.13 meV per atom in nine of ten, but about one magnetic run in fifty ended in another state."}, "notes": ["A learned potential took the relaxation's first steps, and DFT finished it. No distortion of lower symmetry was looked for, except any that an order of spins or orbitals brings, so the crystal may be unstable against one.", "The values with spin–orbit coupling rest on a further run, with no atom moved. All the others leave it out. In our tests on four compounds of Pb, formation energies lay 0.12 eV per atom below measured enthalpies on average without the coupling, and 0.03 below with it.", "The hull is built from a list of measured and predicted phases of these elements, in the same method. Most of those were relaxed by a learned potential and then loosely by DFT, which in a few left the potential's cell as it was.", "Without spin–orbit coupling, which lowers free atoms of Tl, Pb, Bi and Po, the cohesive energy is too high.", "The states at the Fermi level are averaged over about 0.1 eV.", "A label such as F1 counts that element's sites, in the structure's order.", "The formation energy is relative to fcc Pb, solid Hg, H₂ molecules and F₂ molecules.", "Our list of phases has no other structure of this formula, so none was compared."], "values": {"formation_energy_eV_per_atom": -1.852, "energy_above_hull_meV_per_atom": 80, "cohesive_energy_eV_per_atom": 3.06, "band_gap_eV": 0.0, "states_at_fermi_level_per_eV_per_atom": 0.13, "unenhanced_sommerfeld_coefficient_mJ_per_K2_per_mol_of_atoms": 0.3, "density_g_per_cm3": 6.93, "volume_Å3_per_atom": 13.92, "magnetic_order": "none", "formation_energy_with_spin_orbit_eV_per_atom": -1.807, "band_gap_with_spin_orbit_eV": 0.0, "states_at_fermi_level_with_spin_orbit_per_eV_per_atom": 0.13, "dimensions_of_bonding": 3, "is_polar": true, "nearest_neighbours_Å": {"H–F": 1.03, "Hg–F": 2.2, "Pb–F": 2.21}, "neighbours": {"Pb": "6 F at 2.21 to 2.32 Å [PbF₆ octahedron, angles 78 to 108°]", "Hg": "7 F at 2.20 to 2.52 Å", "H": "2 F at 1.03 and 1.27 Å (178° apart)", "F1": "1 Pb at 2.25 Å and 2 Hg at 2.40 and 2.44 Å", "F2 and F5": "1 Hg at 2.20 to 2.21 Å and 1 Pb at 2.21 to 2.23 Å (Hg–F–Pb 136 to 144°)", "F3": "1 H at 1.03 Å and 2 Hg at 2.47 and 2.52 Å (Hg–F–Hg 152°)", "F4": "2 Pb at 2.21 and 2.22 Å (174° apart)", "F6": "1 H at 1.27 Å, 1 Pb at 2.32 Å and 1 Hg at 2.38 Å (Pb–F–Hg 148°)"}, "shortest_distances_of_other_pairs_Å": {"Pb–Hg": 3.73}, "lowest_mixture_of_other_formulas": [{"formula": "PbF3", "space_group": "C2/m", "share_of_atoms": 0.444, "formation_energy_eV_per_atom": -2.312, "structure_is_from": "our own calculations"}, {"formula": "Hg(HF2)2", "space_group": "Fddd", "share_of_atoms": 0.389, "formation_energy_eV_per_atom": -1.634, "structure_is_by_analogy": true}, {"formula": "HgF2", "space_group": "Fm-3m", "share_of_atoms": 0.167, "formation_energy_eV_per_atom": -1.614, "structure_is_from": "the Materials Project"}], "energy_above_that_mixture_meV_per_atom": 80}, "structure": {"cell": {"a": 4.422, "b": 4.843, "c": 6.299, "alpha": 82.65, "beta": 79.97, "gamma": 71.06}, "sites": [["Pb", "1a", 0, 0, 0], ["Hg", "1a", 0.5813, 0.6156, 0.4484], ["H", "1a", 0.2075, 0.2093, 0.5552], ["F", "1a", 0.0568, 0.7783, 0.3344], ["F", "1a", 0.2747, 0.6731, 0.7646], ["F", "1a", 0.4332, 0.1513, 0.4633], ["F", "1a", 0.4925, 0.0203, 0.0077], ["F", "1a", 0.8282, 0.4378, 0.1354], ["F", "1a", 0.9351, 0.2794, 0.674]], "relaxed_in": "r²SCAN", "before_relaxation": {"source": "a calculated one from the Alexandria database", "space_group": "P1", "cell": {"a": 4.486, "b": 5.146, "c": 6.3, "alpha": 83.49, "beta": 80.84, "gamma": 70.09}, "sites": [["Pb", "1a", 0, 0, 0], ["Hg", "1a", 0.571, 0.6005, 0.4547], ["H", "1a", 0.2137, 0.1886, 0.556], ["F", "1a", 0.0575, 0.7545, 0.3217], ["F", "1a", 0.2577, 0.6685, 0.7679], ["F", "1a", 0.4396, 0.1207, 0.468], ["F", "1a", 0.5014, 0.0015, 0.0018], ["F", "1a", 0.8151, 0.4096, 0.1484], ["F", "1a", 0.9385, 0.2712, 0.6741]]}}, "notes_on_the_results": {"notes": ["Through its 6 F, Pb shares corners with 2 Pb (Pb–F–Pb 174°) and 5 Hg. Through its 7 F, Hg shares corners with 5 Pb and 4 Hg.", "No lower state came from starting with parallel spins."]}, "run_times": {"relaxation_and_ground_state": ["The learned potential PET-MAD, first guess at the structure, which DFT may not use (9 atoms): 16 s on 4 vCPUs (AMD EPYC).", "r²SCAN single point, 2 runs (9 atoms): 14 s (144 k-points, light settings) and 23 s (75 k-points, spin-polarised) on 4 vCPUs (Intel Xeon).", "r²SCAN single point, 2 runs (9 atoms, 144 k-points, spin-polarised, light settings): 10 to 11 s each on 16 vCPUs (Intel Xeon).", "r²SCAN relaxation, 2 runs (9 atoms): 32 s (720 k-points, 2 steps) and 43 s (315 k-points, 10 steps) on 16 vCPUs (Intel Xeon).", "r²SCAN single point with band energies (9 atoms, 360 k-points, bands at 898 k-points): 26 s on 16 vCPUs (Intel Xeon).", "r²SCAN single point with density of states (9 atoms, 144 k-points, 1,152-point k-mesh for the density of states): 12 s on 16 vCPUs (Intel Xeon).", "r²SCAN+SOC single point with density of states (9 atoms, 144 k-points, 1,152-point k-mesh for the density of states): 48 s on 16 vCPUs (Intel Xeon).", "Together these used 52 vCPU-minutes."]}}